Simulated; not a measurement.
{"reaction": "[Ru(H₂O)₆]³⁺ + HPO₄²⁻ ⇌ [Ru(HPO₄)(H₂O)₅]⁺ + H₂O", "what": "Binding of HPO₄²⁻, to give Ru(III) with 1 × phosphate, at a net charge of +1", "ligand": {"name": "phosphate", "as_a_neutral_molecule": "H₃PO₄", "SMILES_without_its_movable_protons,_and_with_its_donors_numbered": "[O-:1]P([O-:2])([O-:3])=[O:4]"}, "about": "An equilibrium in water at 25 °C and infinite dilution, of the sort that decides what wet etches, cleans and polishes dissolve and keep in solution. A complex here has one central atom, and is given in its lowest form found, with whatever number of bound waters that has. Ions and ligands are crossed to fill series, so many of these species would really precipitate, polymerise or react further, or form too slowly to be seen, and none of that is considered.", "series": ["Binding of HPO₄²⁻, to give M(III) with 1 × phosphate, at a net charge of +1", "Binding of L, with a charge of −2, to give Ru(III) with 1 × L, at a net charge of +1", "Binding of HPO₄²⁻, to give Ru(III) with n × phosphate, at a net charge of +3 − 2n"], "method": {"solvent": "There are two models of the water, both inside a continuum. The fuller one gives each solute 12 explicit outer waters, beyond any that are bound to its centre. The other has no outer waters. The continuum has no hydrogen bonds, and hydrates small or highly charged ions too weakly, so without outer waters a reaction that neutralises charge is often too favourable by many powers of ten.", "structures": "The learned potential OrbMol-v2, with a cheap continuum and corrections from DFT, searched the number of bound waters, the donors, the protons' places, the shape and the conformation. The lowest forms were then relaxed in B3LYP-D4 by PySCF, in C-PCM water with SMD's radii, with def2-SVP on H to F, def2-TZVP on heavier atoms (less the main groups' f functions), and diffuse functions on N, chalcogens and halogens. They were ranked by their free energy in ωB97M-V, the main method, less 8 kJ/mol for each bound water, which is our estimate of its gain from outer waters. The lowest was given outer waters, as were any close second and any likely form with one or two more bound waters, which may last only among outer ones. The lowest of those was then taken, by that method and the potential's vibrations, or by DFT's own where those were in doubt. It's used in every method. The model with no outer waters uses the form from which that cluster was begun, which needn't be its own lowest. Except under its clusters, a species is described below as it is with no outer waters.", "outer_waters": "The learned potential searched about 250 arrangements of the outer waters on that form, and B3LYP-D4 relaxed the whole of the likeliest cluster in which the solute keeps its protons and ligands. Its vibrations are from one-sided differences of DFT's forces, less the potential's estimate of their anharmonic error. A solute X has the chemical potential of X(H₂O)₁₂, less that of (H₂O)₁₂ at a twelfth of the liquid's concentration. One minimum so stands for the liquid's many arrangements. Bound waters may come off as it relaxes, which leaves more than 12 outer ones, and those further ones are subtracted at water's own chemical potential. The solute's conformation isn't searched again among the waters, so it may keep an inner hydrogen bond that they would really open. A free ligand, or an ion with only water's ligands, usually has the mean of two or three independent searches. Any CCSD(T) value with outer waters is ωB97M-V's, plus what CCSD(T) changes in the reaction without them, in which each proton is for this counted as H₃O⁺ less H₂O. There is none if a species has another form among the waters.", "free_energies": "All methods share the terms for nuclear motion: a rigid rotor with B3LYP-D4's unscaled harmonic vibrations, from differences of its forces, with Grimme's free-rotor entropy for modes under about 100 cm⁻¹. Small imaginary wavenumbers, which waters' nearly free turns often give, count as real. The terms include the spin's multiplicity and the symmetry number, which for a complex and its clusters is that of its donors on the nearest ideal polyhedron, halved if it's chiral and its ligand isn't. A linear complex has the whole molecule's, if that is larger. Other forms, conformers and orbital degeneracy aren't counted. Solutes are at 1 mol/L, and water is the pure liquid.", "energies": "Final energies are single points by PySCF, in the def2-TZVPD basis with density fitting, in SMD's continuum of water at 25 °C, with SMD18's radii for Br and I and at least 2 Å for each metal. Elements past Kr have def2's scalar-relativistic core potentials, and there is no other relativity, no spin–orbit coupling and no counterpoise correction. The second continuum is C-PCM, with 1.2 times the van der Waals radii (1.32 Å for H, and at least 2.4 Å for metals) and no surface tensions. The values in a vacuum are on the same structures. There most ions with two or more negative charges don't bind their last electrons, which only the basis holds in. Open shells are unrestricted. Several fillings of the centre's open shell were tried where its levels lie close.", "water": "With outer waters, a water molecule's chemical potential is the step from (H₂O)₁₂ to (H₂O)₁₃, by the means of about 16 searches of each. Without them, it's that of one molecule in the continuum, at 55.34 mol/L.", "properties": "Charges, spins and Wiberg's bond orders are of ωB97M-V's orbitals in SMD, in intrinsic atomic orbitals that are built on the free atoms' Hartree–Fock orbitals. The frontier levels are that calculation's too, where the lowest empty one is often a diffuse state, and the dipole is about the centre of mass.", "tests": "Of 464 species that were searched again with twice the starts, 13 came out over 14 kJ/mol lower with outer waters, which is 2.5 powers of ten in a constant, and 13 as much higher. The largest fall was 25 kJ/mol. Of 925 searches of outer waters on ions that had several, 1 ended over 25 kJ/mol above their middle one, or the lower of two. Such a stray is left out, but wouldn't be noticed in a complex with a ligand, which nearly always has only one. In 189 reactions with no outer waters, ωB97M-V/def2-QZVPPD was 2.9 kJ/mol from the main method on average (4.2% of their free energies' mean size). In 189 reactions with no outer waters, ωB97M-V by Psi4 was 0.9 kJ/mol from the main method on average (1.3% of their free energies' mean size).", "runs": "The runs below include those on rival forms, whose warnings needn't apply to the forms that are used."}, "results": [{"model": "with 12 outer waters", "equation": "[Ru(H₂O)₆]³⁺ + HPO₄²⁻ ⇌ [Ru(HPO₄)(H₂O)₅]⁺ + H₂O", "known_error": "Against 553 binding constants that were measured, or follow from measured constants, ωB97M-V's values with 12 outer waters were 2.5 powers of ten off on average (50% of their mean size), with a mean error of +1.8. The other methods' average misses were: PBE0-D3(BJ) 3.3, r²SCAN-D4 2.9, CCSD(T) 2.5 (on 131). Between like-charged cases that differ only in the ion or the ligand, the 2741 changes were off by 67% of their measured mean size, and 92% of the 1754 of a power of ten or more had the right sign. Within one oxidation state, the 2708 changes were off by 67% of their measured mean size, and 92% of the 1736 of a power of ten or more had the right sign. The check of ωB97M-V, whose marks were 2 powers of ten, 50% and 85%, was missed. For the 270 with a ligand that we class, like this one, as binding by one donor, the mean error was +0.3, with a standard deviation of 1.9. For the 22 with this case's charges, the mean error was +1.6, with a standard deviation of 1.7. For the 30 with this ligand, the mean error was −0.5, with a standard deviation of 2.0. Too few have this ion to give an error for those.", "scatter": "Independent searches of one solute's outer waters scatter by about 6 kJ/mol, which here is a standard deviation of about 1.3 in the value.", "log₁₀ K of binding": {"ωB97M-V": 9.1, "PBE0-D3(BJ)": 9.1, "r²SCAN-D4": 9.1}, "agreement": "The 3 methods agree in sign, and span 0.0, or 0% of ωB97M-V's value. They share the structures and the model of the water, whose errors aren't in that spread."}, {"model": "with no outer waters", "equation": "[Ru(H₂O)₆]³⁺ + HPO₄²⁻ ⇌ [Ru(HPO₄)(H₂O)₅]⁺ + H₂O", "known_error": "Against 553 binding constants that were measured, or follow from measured constants, ωB97M-V's values with no outer waters were 9.3 powers of ten off on average (185% of their mean size), with a mean error of +9.3. The other methods' average misses were: PBE0-D3(BJ) 10.0, r²SCAN-D4 10.1, LC-ωPBE-D3(BJ) 10.4, CCSD(T) 9.1 (on 188). Between like-charged cases that differ only in the ion or the ligand, the 2741 changes were off by 121% of their measured mean size, and 93% of the 1754 of a power of ten or more had the right sign. Within one oxidation state, the 2708 changes were off by 120% of their measured mean size, and 93% of the 1736 of a power of ten or more had the right sign. The check of ωB97M-V, whose marks were 2 powers of ten, 50% and 85%, was missed. For the 270 with a ligand that we class, like this one, as binding by one donor, the mean error was +6.9, with a standard deviation of 5.1. For the 22 with this case's charges, the mean error was +14.4, with a standard deviation of 6.3. For the 30 with this ligand, the mean error was +6.5, with a standard deviation of 3.8. Too few have this ion to give an error for those.", "log₁₀ K of binding": {"ωB97M-V": 26.4, "PBE0-D3(BJ)": 28.3, "r²SCAN-D4": 29.4, "LC-ωPBE-D3(BJ)": 26.4}, "agreement": "The 4 methods agree in sign, and span 3.0, or 11% of ωB97M-V's value. They share the structures and the model of the water, whose errors aren't in that spread.", "in_another_continuum": {"ωB97M-V in C-PCM": 43.5}}], "free_energy's_parts_kJ_per_mol": {"ωB97M-V energy in a vacuum": -2632.5, "ωB97M-V SMD solvation": 2470.3, "B3LYP-D4 nuclear motion, with spin and symmetry": 11.7, "total with no outer waters": -150.4, "ωB97M-V change to the model with outer waters": 98.5, "total with 12 outer waters": -51.9}, "species": [{"species": "[Ru(H₂O)₆]³⁺", "spin": "doublet", "spins_tried": ["doublet"], "ωB97M-V_⟨S²⟩": 0.752, "coordination_number": 6, "shape": "octahedral", "bonds_to_the_centre": [{"donor": "H₂O", "B3LYP-D4_lengths_Å": [2.025, 2.026, 2.033, 2.034, 2.084, 2.084], "ωB97M-V_bond_orders": [0.41, 0.41, 0.41, 0.41, 0.35, 0.35]}], "ωB97M-V_charges_e": {"Ru": 1.47, "H₂O, on average": 0.26}, "ωB97M-V_spin_on_the_centre": 0.92, "most_positive_proton": {"on": "O", "ωB97M-V_charge_e": 0.459, "B3LYP-D4_bond_length_Å": 0.975}, "ωB97M-V_levels_eV": {"highest filled": -10.667, "lowest empty": -1.834}, "ωB97M-V_dipole_D": 0.03, "ωB97M-V_SMD_solvation_energy_kJ_per_mol": -1990.6, "B3LYP-D4_zero_point_energy_kJ_per_mol": 409.2, "symmetry_number": 24, "searched": {"relaxations by the learned potential": 396, "constitutions ranked by DFT": 6, "forms that DFT began to relax": 10}, "its_clusters_with_outer_waters": [{"hydrogen_bonds_given_to_the_outer_waters": 12, "hydrogen_bonds_taken_from_them": 2, "ωB97M-V_charge_on_them_e": 0.99, "B3LYP-D4_bonds_to_the_centre_Å": {"H₂O": [2.018, 2.02, 2.039, 2.05, 2.105, 2.11]}, "ωB97M-V_chemical_potential_less_that_with_no_outer_waters_kJ_per_mol": -108.7}, {"hydrogen_bonds_given_to_the_outer_waters": 12, "hydrogen_bonds_taken_from_them": 2, "ωB97M-V_charge_on_them_e": 0.98, "B3LYP-D4_bonds_to_the_centre_Å": {"H₂O": [2.026, 2.027, 2.041, 2.057, 2.096, 2.103]}, "ωB97M-V_chemical_potential_less_that_with_no_outer_waters_kJ_per_mol": -104.3}, {"hydrogen_bonds_given_to_the_outer_waters": 12, "hydrogen_bonds_taken_from_them": 2, "ωB97M-V_charge_on_them_e": 1.02, "B3LYP-D4_bonds_to_the_centre_Å": {"H₂O": [2.021, 2.027, 2.031, 2.058, 2.094, 2.121]}, "ωB97M-V_chemical_potential_less_that_with_no_outer_waters_kJ_per_mol": -104.6}]}, {"species": "HPO₄²⁻", "spin": "singlet", "the_ligands'_movable_protons_are_on": {"phosphoryl O": 1}, "most_positive_proton": {"on": "O", "ωB97M-V_charge_e": 0.405, "B3LYP-D4_bond_length_Å": 0.97}, "ωB97M-V_most_negative_donor's_charge_e": -1.22, "ωB97M-V_levels_eV": {"highest filled": -8.876, "lowest empty": 1.12}, "ωB97M-V_dipole_D": 5.08, "ωB97M-V_SMD_solvation_energy_kJ_per_mol": -1017.7, "B3LYP-D4_zero_point_energy_kJ_per_mol": 65.9, "symmetry_number": 1, "searched": {"relaxations by the learned potential": 176, "constitutions ranked by DFT": 1, "forms that DFT began to relax": 3}, "its_clusters_with_outer_waters": [{"hydrogen_bonds_given_to_the_outer_waters": 1, "hydrogen_bonds_taken_from_them": 10, "ωB97M-V_charge_on_them_e": -0.66, "ωB97M-V_chemical_potential_less_that_with_no_outer_waters_kJ_per_mol": -61.8}, {"hydrogen_bonds_given_to_the_outer_waters": 1, "hydrogen_bonds_taken_from_them": 8, "ωB97M-V_charge_on_them_e": -0.56, "ωB97M-V_chemical_potential_less_that_with_no_outer_waters_kJ_per_mol": -60.8}, {"hydrogen_bonds_given_to_the_outer_waters": 1, "hydrogen_bonds_taken_from_them": 10, "ωB97M-V_charge_on_them_e": -0.68, "ωB97M-V_chemical_potential_less_that_with_no_outer_waters_kJ_per_mol": -68.3}]}, {"species": "[Ru(HPO₄)(H₂O)₅]⁺", "spin": "doublet", "spins_tried": ["doublet"], "ωB97M-V_⟨S²⟩": 0.753, "coordination_number": 6, "shape": "octahedral", "opposite_each_other": ["H₂O and H₂O", "H₂O and H₂O", "H₂O and phosphoryl O of HPO₄"], "bonds_to_the_centre": [{"donor": "phosphoryl O of HPO₄", "B3LYP-D4_lengths_Å": [1.973], "ωB97M-V_bond_orders": [0.6]}, {"donor": "H₂O", "B3LYP-D4_lengths_Å": [2.048, 2.067, 2.082, 2.089, 2.097], "ωB97M-V_bond_orders": [0.41, 0.36, 0.33, 0.36, 0.33]}], "ωB97M-V_charges_e": {"Ru": 1.39, "HPO₄": -1.32, "H₂O, on average": 0.19}, "ωB97M-V_spin_on_the_centre": 0.9, "the_ligands'_movable_protons_are_on": {"phosphoryl O": 1}, "most_positive_proton": {"on": "O", "ωB97M-V_charge_e": 0.451, "B3LYP-D4_bond_length_Å": 0.974}, "ωB97M-V_levels_eV": {"highest filled": -9.766, "lowest empty": -1.149}, "ωB97M-V_dipole_D": 24.38, "ωB97M-V_SMD_solvation_energy_kJ_per_mol": -507.1, "B3LYP-D4_zero_point_energy_kJ_per_mol": 409.5, "symmetry_number": 4, "searched": {"relaxations by the learned potential": 880, "constitutions ranked by DFT": 61, "forms that DFT began to relax": 19}, "other_forms": [{"form": "[Ru(H₂PO₄)(OH)(H₂O)₄]⁺", "spin": "doublet", "shape": "octahedral", "donors": {"phosphoryl O of H₂PO₄": 1, "H₂O": 4, "OH": 1}, "the_ligands'_movable_protons_are_on": {"phosphoryl O": 2}, "free_energy_above_it_with_no_outer_waters_kJ_per_mol": {"ωB97M-V": -10.4, "PBE0-D3(BJ)": -7.8, "r²SCAN-D4": -7.8, "LC-ωPBE-D3(BJ)": -7.4}}], "B3LYP-D4_harmonic_wavenumbers_cm⁻¹": "40i 69 111 125 136 146 152 163 170 177 192 214 219 248 253 293 300 387 397 407 412 426 446 451 461 481 488 514 517 536 605 616 752 768 774 804 838 842 884 992 1028 1068 1118 1150 1589 1594 1599 1614 1615 2600 2944 3705 3707 3715 3745 3753 3754 3776 3783 3791", "B3LYP-D4_atoms_Å": "Ru 0.000 0.000 0.000; O -0.514 -1.818 -0.568; P -0.729 -2.122 -2.109; O -1.148 -3.667 -2.167; O -1.905 -1.336 -2.632; O 0.596 -1.900 -2.816; O 1.119 -0.883 1.538; O -1.599 0.064 1.308; O -1.218 0.892 -1.444; O 0.606 1.880 0.660; O 1.554 -0.060 -1.332; H -0.424 -4.285 -1.972; H 1.102 -1.856 1.490; H 2.062 -0.638 1.544; H -2.367 0.588 1.018; H -1.398 0.336 2.221; H -0.729 1.471 -2.054; H -1.621 0.158 -2.012; H 0.912 2.512 -0.015; H 1.246 1.912 1.392; H 2.404 -0.308 -0.928; H 1.325 -0.781 -2.032", "forms_compared_with_outer_waters": {"about": "Each is from its own search, and as DFT left it. Their free energies are by ωB97M-V and the learned potential's vibrations, and are unsure by about 10 kJ/mol. ", "forms": [{"form": "[Ru(HPO₄)(H₂O)₅]⁺", "spin": "doublet", "shape": "octahedral", "donors": {"phosphoryl O of HPO₄": 1, "H₂O": 5}, "the_ligands'_movable_protons_are_on": {"phosphoryl O": 1}, "free_energy_kJ_per_mol": 0}, {"form": "[Ru(H₂PO₄)(OH)(H₂O)₄]⁺", "spin": "doublet", "shape": "octahedral", "donors": {"phosphoryl O of H₂PO₄": 1, "H₂O": 4, "OH": 1}, "the_ligands'_movable_protons_are_on": {"phosphoryl O": 2}, "free_energy_kJ_per_mol": 23}]}, "its_clusters_with_outer_waters": [{"hydrogen_bonds_given_to_the_outer_waters": 9, "hydrogen_bonds_taken_from_them": 5, "ωB97M-V_charge_on_them_e": 0.52, "B3LYP-D4_bonds_to_the_centre_Å": {"phosphoryl O of HPO₄": [2.033], "H₂O": [2.032, 2.041, 2.075, 2.08, 2.096]}, "ωB97M-V_chemical_potential_less_that_with_no_outer_waters_kJ_per_mol": -80.0}], "the_first_cluster's_B3LYP-D4_atoms_Å": "Ru 0.000 0.000 0.000; O -0.926 -1.764 -0.405; P -1.457 -1.981 -1.889; O -2.029 -3.453 -1.923; O -2.609 -1.031 -2.139; O -0.279 -1.828 -2.848; O 0.989 -0.856 1.617; O -1.507 0.667 1.203; O -1.004 1.020 -1.531; O 0.975 1.744 0.370; O 1.503 -0.645 -1.277; H -1.338 -4.202 -1.883; H 0.410 -1.394 2.233; H 1.744 -1.426 1.342; H -2.418 0.326 0.942; H -1.358 0.598 2.184; H -0.453 1.101 -2.355; H -1.784 0.472 -1.814; H 1.538 2.082 -0.381; H 1.345 1.897 1.286; H 2.123 -1.277 -0.826; H 1.032 -1.162 -1.987; O 1.496 2.058 2.944; H 0.761 1.513 3.305; H 2.305 1.656 3.295; O 2.798 -2.379 0.276; H 3.702 -2.713 0.370; H 2.178 -3.154 0.300; O 0.671 -3.999 0.438; H 0.566 -4.253 1.381; H 0.081 -3.230 0.285; O -0.757 0.557 3.764; H -1.332 0.870 4.479; H -0.673 -0.416 3.884; O -2.620 -2.586 1.562; H -2.873 -3.512 1.433; H -2.005 -2.373 0.816; O -0.219 -5.317 -1.787; H 0.165 -5.016 -0.929; H 0.405 -4.964 -2.466; O -0.578 -2.153 3.323; H -0.144 -3.027 3.441; H -1.384 -2.346 2.782; O 1.266 -3.914 -3.639; H 2.172 -3.722 -3.352; H 0.738 -3.119 -3.373; O -3.783 -0.336 0.304; H -3.460 -0.569 -0.600; H -3.712 -1.180 0.794; O 0.489 0.774 -3.732; H 0.116 1.109 -4.562; H 0.228 -0.173 -3.680; O 2.133 2.459 -1.926; H 1.689 1.863 -2.563; H 3.078 2.265 -2.023; O 0.563 -4.675 3.155; H 0.004 -5.420 3.428; H 1.439 -4.869 3.525"}], "run_times": ["a search by a learned potential (OrbMol-v2, with a cheap continuum), with single points by B3LYP-D4 in C-PCM water in PySCF, 4 runs (3 to 19 atoms): 18 to 195 s each on 8 vCPUs (AMD EPYC).", "relaxation of the likeliest forms by B3LYP-D4 in C-PCM water, in PySCF, 2 runs (19 atoms): 747 to 863 s each on 8 vCPUs (AMD EPYC).", "a search by a learned potential (OrbMol-v2, with a cheap continuum), with single points and forces by B3LYP-D4 in C-PCM water in PySCF (19 atoms): 160 s on 8 vCPUs (Intel Xeon).", "relaxation of the likeliest forms by B3LYP-D4 in C-PCM water, in PySCF, 2 runs (3 to 6 atoms): 17 to 89 s each on 4 vCPUs (AMD EPYC, Intel Xeon).", "vibrations by B3LYP-D4 in C-PCM water, in PySCF, 2 runs (3 to 6 atoms): 5 to 32 s each on 4 vCPUs (AMD EPYC).", "def2-TZVPD single points in PySCF, in four functionals in SMD water, and in ωB97M-V also in C-PCM and a vacuum, 17 runs (3 to 22 atoms): 11 to 1,631 s each on 4 vCPUs (AMD EPYC, Intel Xeon).", "vibrations by B3LYP-D4 in C-PCM water, in PySCF, 3 runs (19 to 22 atoms): 388 to 803 s each on 16 vCPUs (AMD EPYC).", "a search of outer waters by a learned potential (OrbMol-v2, with a cheap continuum), 8 runs (42 to 58 atoms): 477 to 1,291 s each on 32 vCPUs (AMD EPYC, Intel Xeon).", "relaxation with outer waters by B3LYP-D4 in C-PCM water, in PySCF, 6 runs (42 to 55 atoms): 444 to 1,447 s each on 16 vCPUs (AMD EPYC, Intel Xeon).", "vibrations with outer waters by B3LYP-D4 in C-PCM water, in PySCF, 16 runs (42 to 58 atoms): 1,220 to 2,365 s each on 32 vCPUs (AMD EPYC, Intel Xeon).", "def2-TZVPD single points in PySCF, in three functionals in SMD water, 6 runs (42 to 55 atoms): 458 to 2,246 s each on 16 vCPUs (AMD EPYC).", "a search by a learned potential (OrbMol-v2, with a cheap continuum), with single points by B3LYP-D4 in C-PCM water in PySCF, 2 runs (22 to 25 atoms): 375 to 660 s each on 16 vCPUs (AMD EPYC).", "relaxation of the likeliest forms by B3LYP-D4 in C-PCM water, in PySCF, 3 runs (22 atoms): 956 to 1,152 s each on 16 vCPUs (AMD EPYC).", "a search by a learned potential (OrbMol-v2, with a cheap continuum), with single points and forces by B3LYP-D4 in C-PCM water in PySCF, 2 runs (22 atoms): 638 to 742 s each on 16 vCPUs (AMD EPYC).", "relaxation with outer waters by B3LYP-D4 in C-PCM water, in PySCF, 2 runs (58 atoms): 1,400 to 1,575 s each on 32 vCPUs (AMD EPYC, Intel Xeon).", "def2-TZVPD single points in PySCF, in three functionals in SMD water, 2 runs (58 atoms): 916 to 1,288 s each on 32 vCPUs (AMD EPYC)."]}